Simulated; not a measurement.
{"series": "XPS lines: interstitial H in a stack of SiO₂ on the polar faces of GaN, by its depth at interface 2, the N face, (000-1), of GaN under SiO₂", "what_changes": "its depth. The atom with the hole differs too, as each member says", "about": "These values are gathered from the members' own records, and the series may have further members that aren't given here. A pair of members is compared in the methods that have both. The methods disagree on it if two put it in opposite orders, each by more than any stated margin, and it's otherwise too close to tell if one is within that margin. Signs are counted likewise. A percentage is null where the mean size is within the margin. Agreement between methods doesn't show that they're right.", "quantities": [{"quantity": "the change that the defect makes in an atom's Ga 2p binding energy, in eV, with the defect in charge −1", "methods_and_checks": ["XPS binding energies by ΔSCF in VASP 6.6.1, with plane waves to 420 eV and PAW potentials, in the screened hybrid HSE06, the meta-GGA r²SCAN and the GGA PBEsol, each self-consistent. A binding energy is the total energy with one core electron taken from one atom, less the ground state's, with the atoms held. The valence electrons relax about the hole. The hole is spherical and has no spin, and the other core electrons are frozen, so there are no multiplets, spin–orbit splittings, satellites or widths. The structures were relaxed beforehand in our DFT code's HSE06. The runs have the one k-point (¼, ¼, ¼). The electron leaves the cell, and the hole's periodic images are removed by this study's own solution of Komsa and Pasquarello's model, with the layers' calculated optical permittivities. That leaves a lone hole at its nearest interface, with the thick layer on each side going on for ever, and with any layer of under 8.5 Å between them as it is. No layer has free carriers. The defect has the lowest form that a search found near its site, from starts that were built by rule or proposed by learned potentials. It's named as it was built, and its bonds show what it became. Only a few of the added and near atoms have a hole. Most near ones were picked for a bond to an added atom or for the largest change of their potential in our DFT code, so they aren't typical. Each charge has the spin that a search for lower electronic states found in our DFT code, and keeps it with the hole. Of the charges that stayed at the defect, those given are up to three that HSE06 has lowest as the Fermi level crosses the gap of GaN, with the one at its top, and the neutral one of a bare O vacancy. None under −4 was tried, and those over +4 only for some impurities and added protons. The defect's own images are removed by that model too, with static permittivities, and its cell is lined up with the clean stack at the far atoms. Each binding energy is calculated as a difference from the same line in a gas. A shift uses no measured value. The valence edge of GaN is its bulk's, at the layer's middle in the clean stack, in each functional's own bands, and a crystal's includes spin–orbit coupling. Its distance from this cell's last filled level is our DFT code's, with r²SCAN's for PBEsol. A measurement from the Fermi level is higher by that level's height over the edge. Against measurements, this study's HSE06 values (r²SCAN's at metals) were off on average by 0.32 eV (28.4%) in 55 shifts of atoms at interfaces or defects (with the right sign in 50 of the 51 of 0.3 eV or more), 0.33 eV (12.1%) in 16 shifts between layers (with the right sign in 16 of the 16 of 0.3 eV or more) and 0.42 eV (42% of a typical shift of 1 eV) in 38 lines counted from another element's or from a metal's Fermi level. Our marks are 25% with nine right signs in ten for each of the first two groups, and 0.5 eV for the third. By those, the first misses. Without GeO₂'s values, whose miss led us to change Ge's PAW file, the first group was 0.29 eV (26.6%) off, and the first misses. 49 more measured values have no calculated one. A measured peak's assignment to a bonding is itself often inferred, and some were measured on another shell, as Ga's and Ge's 3d. Of the shifts in the first two groups, Ga's 6 were 0.39 eV (55%) off, too small. As a test of the frozen core, HSE06's shifts between gas molecules were set against all-electron ΔSCF in PySCF: Ga 2p was, on average over 2 shifts, 0.08 eV (5%) too large. Each value is one atom's, in one small model, and atoms of one bonding differ by a few tenths of an eV in a glass. The core is frozen but for the hole."], "members": [{"member": "interstitial H, 4.0 Å into the amorphous SiO₂ from interface 2: Ga157, bonded to the added H, with bonds to three O and one H", "note": "With the defect in charge −1, Ga157 lies 1.6 Å from its own site in the clean stack. Another record of it has -1.17 in HSE06. Another record of it has -1.09 in r²SCAN.", "HSE06": -1.18, "r²SCAN": -1.1, "PBEsol": -1.06}, {"member": "interstitial H, 3.7 Å into the amorphous SiO₂ from interface 2: Ga169, bonded to the added H, with bonds to three O and one H", "HSE06": -1.3, "r²SCAN": -1.22, "PBEsol": -1.17}, {"member": "interstitial H, 2.0 Å into the GaN from interface 2: Ga24, bonded to the added H, with bonds to four N and one H", "HSE06": -0.82, "r²SCAN": -0.83, "PBEsol": -0.8}, {"member": "interstitial H, 4.6 Å into the GaN from interface 2: Ga56, bonded to the added H, with bonds to four N and one H", "HSE06": -0.78, "r²SCAN": -0.78, "PBEsol": -0.76}, {"member": "interstitial H, 4.6 Å into the GaN from interface 2: Ga59, bonded to the added H, with bonds to four N and one H", "HSE06": -0.7, "r²SCAN": -0.7, "PBEsol": -0.68}], "agreement": {"margin": 0.1, "all methods": {"on_each_member's_sign": {"agree": 5, "disagree": 0}, "on_each_pair's_order": {"agree": 8, "disagree": 0, "too_close_to_tell": 2}}, "r²SCAN against HSE06": {"on_each_member's_sign": {"agree": 5, "disagree": 0}, "on_each_pair's_order": {"agree": 8, "disagree": 0, "too_close_to_tell": 2}, "mean_difference": 0.03, "mean_absolute_difference_as_percent_of_the_mean_size": 3.6, "mean_absolute_difference_in_changes_between_members_as_percent_of_their_mean_size": 16.2}, "PBEsol against HSE06": {"on_each_member's_sign": {"agree": 5, "disagree": 0}, "on_each_pair's_order": {"agree": 8, "disagree": 0, "too_close_to_tell": 2}, "mean_difference": 0.062, "mean_absolute_difference_as_percent_of_the_mean_size": 6.5, "mean_absolute_difference_in_changes_between_members_as_percent_of_their_mean_size": 20.0}}}, {"quantity": "the change that the defect makes in an atom's O 1s binding energy, in eV, with the defect in charge −1", "methods_and_checks": ["XPS binding energies by ΔSCF in VASP 6.6.1, with plane waves to 420 eV and PAW potentials, in the screened hybrid HSE06, the meta-GGA r²SCAN and the GGA PBEsol, each self-consistent. A binding energy is the total energy with one core electron taken from one atom, less the ground state's, with the atoms held. The valence electrons relax about the hole. The hole is spherical and has no spin, and the other core electrons are frozen, so there are no multiplets, spin–orbit splittings, satellites or widths. The structures were relaxed beforehand in our DFT code's HSE06. The runs have the one k-point (¼, ¼, ¼). The electron leaves the cell, and the hole's periodic images are removed by this study's own solution of Komsa and Pasquarello's model, with the layers' calculated optical permittivities. That leaves a lone hole at its nearest interface, with the thick layer on each side going on for ever, and with any layer of under 8.5 Å between them as it is. No layer has free carriers. The defect has the lowest form that a search found near its site, from starts that were built by rule or proposed by learned potentials. It's named as it was built, and its bonds show what it became. Only a few of the added and near atoms have a hole. Most near ones were picked for a bond to an added atom or for the largest change of their potential in our DFT code, so they aren't typical. Each charge has the spin that a search for lower electronic states found in our DFT code, and keeps it with the hole. Of the charges that stayed at the defect, those given are up to three that HSE06 has lowest as the Fermi level crosses the gap of GaN, with the one at its top, and the neutral one of a bare O vacancy. None under −4 was tried, and those over +4 only for some impurities and added protons. The defect's own images are removed by that model too, with static permittivities, and its cell is lined up with the clean stack at the far atoms. Each binding energy is calculated as a difference from the same line in a gas, and put on an absolute scale by the measured O 1s at 539.9 eV in H₂O (as given in Huang, J. Chem. Theory Comput., 20, 7990, 2024). A shift uses no measured value. The valence edge of GaN is its bulk's, at the layer's middle in the clean stack, in each functional's own bands, and a crystal's includes spin–orbit coupling. Its distance from this cell's last filled level is our DFT code's, with r²SCAN's for PBEsol. A measurement from the Fermi level is higher by that level's height over the edge. Against measurements, this study's HSE06 values (r²SCAN's at metals) were off on average by 0.32 eV (28.4%) in 55 shifts of atoms at interfaces or defects (with the right sign in 50 of the 51 of 0.3 eV or more), 0.33 eV (12.1%) in 16 shifts between layers (with the right sign in 16 of the 16 of 0.3 eV or more) and 0.42 eV (42% of a typical shift of 1 eV) in 38 lines counted from another element's or from a metal's Fermi level. Our marks are 25% with nine right signs in ten for each of the first two groups, and 0.5 eV for the third. By those, the first misses. Without GeO₂'s values, whose miss led us to change Ge's PAW file, the first group was 0.29 eV (26.6%) off, and the first misses. 49 more measured values have no calculated one. A measured peak's assignment to a bonding is itself often inferred, and some were measured on another shell, as Ga's and Ge's 3d. Of the shifts in the first two groups, O's 12 were 0.50 eV (32.1%) off. As a test of the frozen core, HSE06's shifts between gas molecules were set against all-electron ΔSCF in PySCF: O 1s was, on average over 15 shifts, 0.02 eV (1%) off. Each value is one atom's, in one small model, and atoms of one bonding differ by a few tenths of an eV in a glass. The core is frozen but for the hole."], "members": [{"member": "interstitial H, 4.0 Å into the amorphous SiO₂ from interface 2: O158, 2.9 Å from the defect's centre, with bonds to one Ga and one Si", "note": "With the defect in charge −1, Ga157 lies 1.6 Å from its own site in the clean stack.", "HSE06": -0.73, "r²SCAN": -0.68, "PBEsol": -0.67}, {"member": "interstitial H, 3.7 Å into the amorphous SiO₂ from interface 2: O160, 5.1 Å from the defect's centre, with bonds to one Ga and one Si", "HSE06": -0.5, "r²SCAN": -0.49, "PBEsol": -0.48}], "agreement": {"margin": 0.1, "all methods": {"on_each_member's_sign": {"agree": 2, "disagree": 0}, "on_each_pair's_order": {"agree": 1, "disagree": 0}}, "r²SCAN against HSE06": {"on_each_member's_sign": {"agree": 2, "disagree": 0}, "on_each_pair's_order": {"agree": 1, "disagree": 0}, "mean_difference": 0.03, "mean_absolute_difference_as_percent_of_the_mean_size": 4.9, "mean_absolute_difference_in_changes_between_members_as_percent_of_their_mean_size": 17.4}, "PBEsol against HSE06": {"on_each_member's_sign": {"agree": 2, "disagree": 0}, "on_each_pair's_order": {"agree": 1, "disagree": 0}, "mean_difference": 0.04, "mean_absolute_difference_as_percent_of_the_mean_size": 6.5, "mean_absolute_difference_in_changes_between_members_as_percent_of_their_mean_size": 17.4}}}, {"quantity": "the change that the defect makes in an atom's Si 2p binding energy, in eV, with the defect in charge −1", "methods_and_checks": ["XPS binding energies by ΔSCF in VASP 6.6.1, with plane waves to 420 eV and PAW potentials, in the screened hybrid HSE06, the meta-GGA r²SCAN and the GGA PBEsol, each self-consistent. A binding energy is the total energy with one core electron taken from one atom, less the ground state's, with the atoms held. The valence electrons relax about the hole. The hole is spherical and has no spin, and the other core electrons are frozen, so there are no multiplets, spin–orbit splittings, satellites or widths. The structures were relaxed beforehand in our DFT code's HSE06. The runs have the one k-point (¼, ¼, ¼). The electron leaves the cell, and the hole's periodic images are removed by this study's own solution of Komsa and Pasquarello's model, with the layers' calculated optical permittivities. That leaves a lone hole at its nearest interface, with the thick layer on each side going on for ever, and with any layer of under 8.5 Å between them as it is. No layer has free carriers. The defect has the lowest form that a search found near its site, from starts that were built by rule or proposed by learned potentials. It's named as it was built, and its bonds show what it became. Only a few of the added and near atoms have a hole. Most near ones were picked for a bond to an added atom or for the largest change of their potential in our DFT code, so they aren't typical. Each charge has the spin that a search for lower electronic states found in our DFT code, and keeps it with the hole. Of the charges that stayed at the defect, those given are up to three that HSE06 has lowest as the Fermi level crosses the gap of GaN, with the one at its top, and the neutral one of a bare O vacancy. None under −4 was tried, and those over +4 only for some impurities and added protons. The defect's own images are removed by that model too, with static permittivities, and its cell is lined up with the clean stack at the far atoms. Each binding energy is calculated as a difference from the same line in a gas, and put on an absolute scale by the measured Si 2p at 107.3 eV in SiH₄ (as given in Ozaki, arXiv:1607.05544, 2016). A shift uses no measured value. The valence edge of GaN is its bulk's, at the layer's middle in the clean stack, in each functional's own bands, and a crystal's includes spin–orbit coupling. Its distance from this cell's last filled level is our DFT code's, with r²SCAN's for PBEsol. A measurement from the Fermi level is higher by that level's height over the edge. Against measurements, this study's HSE06 values (r²SCAN's at metals) were off on average by 0.32 eV (28.4%) in 55 shifts of atoms at interfaces or defects (with the right sign in 50 of the 51 of 0.3 eV or more), 0.33 eV (12.1%) in 16 shifts between layers (with the right sign in 16 of the 16 of 0.3 eV or more) and 0.42 eV (42% of a typical shift of 1 eV) in 38 lines counted from another element's or from a metal's Fermi level. Our marks are 25% with nine right signs in ten for each of the first two groups, and 0.5 eV for the third. By those, the first misses. Without GeO₂'s values, whose miss led us to change Ge's PAW file, the first group was 0.29 eV (26.6%) off, and the first misses. 49 more measured values have no calculated one. A measured peak's assignment to a bonding is itself often inferred, and some were measured on another shell, as Ga's and Ge's 3d. Of the shifts in the first two groups, Si's 36 were 0.20 eV (10.8%) off. As a test of the frozen core, HSE06's shifts between gas molecules were set against all-electron ΔSCF in PySCF: Si 2p was, on average over 5 shifts, 0.26 eV (12%) too large. Each value is one atom's, in one small model, and atoms of one bonding differ by a few tenths of an eV in a glass. The core is frozen but for the hole."], "members": [{"member": "interstitial H, 4.0 Å into the amorphous SiO₂ from interface 2: Si186, 4.4 Å from the defect's centre, with bonds to four O", "note": "With the defect in charge −1, Ga157 lies 1.6 Å from its own site in the clean stack. Another record of it has -0.53 in PBEsol.", "HSE06": -0.57, "r²SCAN": -0.55, "PBEsol": -0.54}, {"member": "interstitial H, 3.7 Å into the amorphous SiO₂ from interface 2: Si206, 4.2 Å from the defect's centre, with bonds to three O and one N", "HSE06": -0.62, "r²SCAN": -0.6, "PBEsol": -0.58}], "agreement": {"margin": 0.1, "all methods": {"on_each_member's_sign": {"agree": 2, "disagree": 0}, "on_each_pair's_order": {"agree": 0, "disagree": 0, "too_close_to_tell": 1}}, "r²SCAN against HSE06": {"on_each_member's_sign": {"agree": 2, "disagree": 0}, "on_each_pair's_order": {"agree": 0, "disagree": 0, "too_close_to_tell": 1}, "mean_difference": 0.02, "mean_absolute_difference_as_percent_of_the_mean_size": 3.4, "mean_absolute_difference_in_changes_between_members_as_percent_of_their_mean_size": null}, "PBEsol against HSE06": {"on_each_member's_sign": {"agree": 2, "disagree": 0}, "on_each_pair's_order": {"agree": 0, "disagree": 0, "too_close_to_tell": 1}, "mean_difference": 0.035, "mean_absolute_difference_as_percent_of_the_mean_size": 5.9, "mean_absolute_difference_in_changes_between_members_as_percent_of_their_mean_size": null}}}, {"quantity": "the change that the defect makes in an atom's Ga 2p binding energy, in eV, with the defect in charge +1", "methods_and_checks": ["XPS binding energies by ΔSCF in VASP 6.6.1, with plane waves to 420 eV and PAW potentials, in the screened hybrid HSE06, the meta-GGA r²SCAN and the GGA PBEsol, each self-consistent. A binding energy is the total energy with one core electron taken from one atom, less the ground state's, with the atoms held. The valence electrons relax about the hole. The hole is spherical and has no spin, and the other core electrons are frozen, so there are no multiplets, spin–orbit splittings, satellites or widths. The structures were relaxed beforehand in our DFT code's HSE06. The runs have the one k-point (¼, ¼, ¼). The electron leaves the cell, and the hole's periodic images are removed by this study's own solution of Komsa and Pasquarello's model, with the layers' calculated optical permittivities. That leaves a lone hole at its nearest interface, with the thick layer on each side going on for ever, and with any layer of under 8.5 Å between them as it is. No layer has free carriers. The defect has the lowest form that a search found near its site, from starts that were built by rule or proposed by learned potentials. It's named as it was built, and its bonds show what it became. Only a few of the added and near atoms have a hole. Most near ones were picked for a bond to an added atom or for the largest change of their potential in our DFT code, so they aren't typical. Each charge has the spin that a search for lower electronic states found in our DFT code, and keeps it with the hole. Of the charges that stayed at the defect, those given are up to three that HSE06 has lowest as the Fermi level crosses the gap of GaN, with the one at its top, and the neutral one of a bare O vacancy. None under −4 was tried, and those over +4 only for some impurities and added protons. The defect's own images are removed by that model too, with static permittivities, and its cell is lined up with the clean stack at the far atoms. Each binding energy is calculated as a difference from the same line in a gas. A shift uses no measured value. The valence edge of GaN is its bulk's, at the layer's middle in the clean stack, in each functional's own bands, and a crystal's includes spin–orbit coupling. Its distance from this cell's last filled level is our DFT code's, with r²SCAN's for PBEsol. A measurement from the Fermi level is higher by that level's height over the edge. Against measurements, this study's HSE06 values (r²SCAN's at metals) were off on average by 0.32 eV (28.4%) in 55 shifts of atoms at interfaces or defects (with the right sign in 50 of the 51 of 0.3 eV or more), 0.33 eV (12.1%) in 16 shifts between layers (with the right sign in 16 of the 16 of 0.3 eV or more) and 0.42 eV (42% of a typical shift of 1 eV) in 38 lines counted from another element's or from a metal's Fermi level. Our marks are 25% with nine right signs in ten for each of the first two groups, and 0.5 eV for the third. By those, the first misses. Without GeO₂'s values, whose miss led us to change Ge's PAW file, the first group was 0.29 eV (26.6%) off, and the first misses. 49 more measured values have no calculated one. A measured peak's assignment to a bonding is itself often inferred, and some were measured on another shell, as Ga's and Ge's 3d. Of the shifts in the first two groups, Ga's 6 were 0.39 eV (55%) off, too small. As a test of the frozen core, HSE06's shifts between gas molecules were set against all-electron ΔSCF in PySCF: Ga 2p was, on average over 2 shifts, 0.08 eV (5%) too large. Each value is one atom's, in one small model, and atoms of one bonding differ by a few tenths of an eV in a glass. The core is frozen but for the hole."], "members": [{"member": "interstitial H, 3.6 Å into the amorphous SiO₂ from interface 2: Ga157, 2.5 Å from the defect's centre, with bonds to three O and one N", "HSE06": 1.32, "r²SCAN": 1.29, "PBEsol": 1.22}, {"member": "interstitial H, 3.4 Å into the amorphous SiO₂ from interface 2: Ga157, 2.4 Å from the defect's centre, with bonds to three O and one N", "HSE06": 1.44, "r²SCAN": 1.4, "PBEsol": 1.32}, {"member": "interstitial H, 2.4 Å into the amorphous SiO₂ from interface 2: Ga169, 5.4 Å from the defect's centre, with bonds to three O and one N", "HSE06": 0.44, "r²SCAN": 0.42, "PBEsol": 0.41}, {"member": "interstitial H, 2.5 Å into the GaN from interface 2: Ga24, 2.2 Å from the defect's centre, with bonds to three N and one O", "HSE06": 1.09, "r²SCAN": 1.05, "PBEsol": 1.01}, {"member": "interstitial H, 5.2 Å into the GaN from interface 2: Ga56, 3.4 Å from the defect's centre, with bonds to four N", "HSE06": 0.42, "r²SCAN": 0.41, "PBEsol": 0.39}, {"member": "interstitial H, 5.2 Å into the GaN from interface 2: Ga59, 2.0 Å from the defect's centre, with bonds to four N", "HSE06": 1.14, "r²SCAN": 1.09, "PBEsol": 1.04}], "agreement": {"margin": 0.1, "all methods": {"on_each_member's_sign": {"agree": 6, "disagree": 0}, "on_each_pair's_order": {"agree": 12, "disagree": 0, "too_close_to_tell": 3}}, "r²SCAN against HSE06": {"on_each_member's_sign": {"agree": 6, "disagree": 0}, "on_each_pair's_order": {"agree": 13, "disagree": 0, "too_close_to_tell": 2}, "mean_difference": -0.0317, "mean_absolute_difference_as_percent_of_the_mean_size": 3.2, "mean_absolute_difference_in_changes_between_members_as_percent_of_their_mean_size": 3.5}, "PBEsol against HSE06": {"on_each_member's_sign": {"agree": 6, "disagree": 0}, "on_each_pair's_order": {"agree": 12, "disagree": 0, "too_close_to_tell": 3}, "mean_difference": -0.0767, "mean_absolute_difference_as_percent_of_the_mean_size": 7.9, "mean_absolute_difference_in_changes_between_members_as_percent_of_their_mean_size": 8.7}}}, {"quantity": "the change that the defect makes in an atom's O 1s binding energy, in eV, with the defect in charge +1", "methods_and_checks": ["XPS binding energies by ΔSCF in VASP 6.6.1, with plane waves to 420 eV and PAW potentials, in the screened hybrid HSE06, the meta-GGA r²SCAN and the GGA PBEsol, each self-consistent. A binding energy is the total energy with one core electron taken from one atom, less the ground state's, with the atoms held. The valence electrons relax about the hole. The hole is spherical and has no spin, and the other core electrons are frozen, so there are no multiplets, spin–orbit splittings, satellites or widths. The structures were relaxed beforehand in our DFT code's HSE06. The runs have the one k-point (¼, ¼, ¼). The electron leaves the cell, and the hole's periodic images are removed by this study's own solution of Komsa and Pasquarello's model, with the layers' calculated optical permittivities. That leaves a lone hole at its nearest interface, with the thick layer on each side going on for ever, and with any layer of under 8.5 Å between them as it is. No layer has free carriers. The defect has the lowest form that a search found near its site, from starts that were built by rule or proposed by learned potentials. It's named as it was built, and its bonds show what it became. Only a few of the added and near atoms have a hole. Most near ones were picked for a bond to an added atom or for the largest change of their potential in our DFT code, so they aren't typical. Each charge has the spin that a search for lower electronic states found in our DFT code, and keeps it with the hole. Of the charges that stayed at the defect, those given are up to three that HSE06 has lowest as the Fermi level crosses the gap of GaN, with the one at its top, and the neutral one of a bare O vacancy. None under −4 was tried, and those over +4 only for some impurities and added protons. The defect's own images are removed by that model too, with static permittivities, and its cell is lined up with the clean stack at the far atoms. Each binding energy is calculated as a difference from the same line in a gas, and put on an absolute scale by the measured O 1s at 539.9 eV in H₂O (as given in Huang, J. Chem. Theory Comput., 20, 7990, 2024). A shift uses no measured value. The valence edge of GaN is its bulk's, at the layer's middle in the clean stack, in each functional's own bands, and a crystal's includes spin–orbit coupling. Its distance from this cell's last filled level is our DFT code's, with r²SCAN's for PBEsol. A measurement from the Fermi level is higher by that level's height over the edge. Against measurements, this study's HSE06 values (r²SCAN's at metals) were off on average by 0.32 eV (28.4%) in 55 shifts of atoms at interfaces or defects (with the right sign in 50 of the 51 of 0.3 eV or more), 0.33 eV (12.1%) in 16 shifts between layers (with the right sign in 16 of the 16 of 0.3 eV or more) and 0.42 eV (42% of a typical shift of 1 eV) in 38 lines counted from another element's or from a metal's Fermi level. Our marks are 25% with nine right signs in ten for each of the first two groups, and 0.5 eV for the third. By those, the first misses. Without GeO₂'s values, whose miss led us to change Ge's PAW file, the first group was 0.29 eV (26.6%) off, and the first misses. 49 more measured values have no calculated one. A measured peak's assignment to a bonding is itself often inferred, and some were measured on another shell, as Ga's and Ge's 3d. Of the shifts in the first two groups, O's 12 were 0.50 eV (32.1%) off. As a test of the frozen core, HSE06's shifts between gas molecules were set against all-electron ΔSCF in PySCF: O 1s was, on average over 15 shifts, 0.02 eV (1%) off. Each value is one atom's, in one small model, and atoms of one bonding differ by a few tenths of an eV in a glass. The core is frozen but for the hole."], "members": [{"member": "interstitial H, 3.6 Å into the amorphous SiO₂ from interface 2: O158, bonded to the added H, with bonds to one Ga, one H and one Si", "HSE06": 3.6, "r²SCAN": 3.55, "PBEsol": 3.36}, {"member": "interstitial H, 3.4 Å into the amorphous SiO₂ from interface 2: O158, bonded to the added H, with bonds to one Ga, one H and one Si", "HSE06": 3.91, "r²SCAN": 3.86, "PBEsol": 3.67}, {"member": "interstitial H, 2.4 Å into the amorphous SiO₂ from interface 2: O160, bonded to the added H, with bonds to one Ga, one H and one Si", "HSE06": 3.15, "r²SCAN": 3.1, "PBEsol": 2.94}, {"member": "interstitial H, 0.1 Å into the amorphous SiO₂ from interface 2: O216, 2.4 Å from the defect's centre, with bonds to two Si", "HSE06": 1.44, "r²SCAN": 1.42, "PBEsol": 1.34}], "agreement": {"margin": 0.1, "all methods": {"on_each_member's_sign": {"agree": 4, "disagree": 0}, "on_each_pair's_order": {"agree": 6, "disagree": 0}}, "r²SCAN against HSE06": {"on_each_member's_sign": {"agree": 4, "disagree": 0}, "on_each_pair's_order": {"agree": 6, "disagree": 0}, "mean_difference": -0.0425, "mean_absolute_difference_as_percent_of_the_mean_size": 1.4, "mean_absolute_difference_in_changes_between_members_as_percent_of_their_mean_size": 1.1}, "PBEsol against HSE06": {"on_each_member's_sign": {"agree": 4, "disagree": 0}, "on_each_pair's_order": {"agree": 6, "disagree": 0}, "mean_difference": -0.198, "mean_absolute_difference_as_percent_of_the_mean_size": 6.5, "mean_absolute_difference_in_changes_between_members_as_percent_of_their_mean_size": 5.7}}}, {"quantity": "the change that the defect makes in an atom's Si 2p binding energy, in eV, with the defect in charge +1", "methods_and_checks": ["XPS binding energies by ΔSCF in VASP 6.6.1, with plane waves to 420 eV and PAW potentials, in the screened hybrid HSE06, the meta-GGA r²SCAN and the GGA PBEsol, each self-consistent. A binding energy is the total energy with one core electron taken from one atom, less the ground state's, with the atoms held. The valence electrons relax about the hole. The hole is spherical and has no spin, and the other core electrons are frozen, so there are no multiplets, spin–orbit splittings, satellites or widths. The structures were relaxed beforehand in our DFT code's HSE06. The runs have the one k-point (¼, ¼, ¼). The electron leaves the cell, and the hole's periodic images are removed by this study's own solution of Komsa and Pasquarello's model, with the layers' calculated optical permittivities. That leaves a lone hole at its nearest interface, with the thick layer on each side going on for ever, and with any layer of under 8.5 Å between them as it is. No layer has free carriers. The defect has the lowest form that a search found near its site, from starts that were built by rule or proposed by learned potentials. It's named as it was built, and its bonds show what it became. Only a few of the added and near atoms have a hole. Most near ones were picked for a bond to an added atom or for the largest change of their potential in our DFT code, so they aren't typical. Each charge has the spin that a search for lower electronic states found in our DFT code, and keeps it with the hole. Of the charges that stayed at the defect, those given are up to three that HSE06 has lowest as the Fermi level crosses the gap of GaN, with the one at its top, and the neutral one of a bare O vacancy. None under −4 was tried, and those over +4 only for some impurities and added protons. The defect's own images are removed by that model too, with static permittivities, and its cell is lined up with the clean stack at the far atoms. Each binding energy is calculated as a difference from the same line in a gas, and put on an absolute scale by the measured Si 2p at 107.3 eV in SiH₄ (as given in Ozaki, arXiv:1607.05544, 2016). A shift uses no measured value. The valence edge of GaN is its bulk's, at the layer's middle in the clean stack, in each functional's own bands, and a crystal's includes spin–orbit coupling. Its distance from this cell's last filled level is our DFT code's, with r²SCAN's for PBEsol. A measurement from the Fermi level is higher by that level's height over the edge. Against measurements, this study's HSE06 values (r²SCAN's at metals) were off on average by 0.32 eV (28.4%) in 55 shifts of atoms at interfaces or defects (with the right sign in 50 of the 51 of 0.3 eV or more), 0.33 eV (12.1%) in 16 shifts between layers (with the right sign in 16 of the 16 of 0.3 eV or more) and 0.42 eV (42% of a typical shift of 1 eV) in 38 lines counted from another element's or from a metal's Fermi level. Our marks are 25% with nine right signs in ten for each of the first two groups, and 0.5 eV for the third. By those, the first misses. Without GeO₂'s values, whose miss led us to change Ge's PAW file, the first group was 0.29 eV (26.6%) off, and the first misses. 49 more measured values have no calculated one. A measured peak's assignment to a bonding is itself often inferred, and some were measured on another shell, as Ga's and Ge's 3d. Of the shifts in the first two groups, Si's 36 were 0.20 eV (10.8%) off. As a test of the frozen core, HSE06's shifts between gas molecules were set against all-electron ΔSCF in PySCF: Si 2p was, on average over 5 shifts, 0.26 eV (12%) too large. Each value is one atom's, in one small model, and atoms of one bonding differ by a few tenths of an eV in a glass. The core is frozen but for the hole."], "members": [{"member": "interstitial H, 3.6 Å into the amorphous SiO₂ from interface 2: Si186, 2.4 Å from the defect's centre, with bonds to four O", "HSE06": 1.68, "r²SCAN": 1.63, "PBEsol": 1.56}, {"member": "interstitial H, 3.4 Å into the amorphous SiO₂ from interface 2: Si186, 2.3 Å from the defect's centre, with bonds to four O", "HSE06": 1.74, "r²SCAN": 1.7, "PBEsol": 1.62}, {"member": "interstitial H, 2.4 Å into the amorphous SiO₂ from interface 2: Si206, 2.2 Å from the defect's centre, with bonds to three O and one N", "HSE06": 1.44, "r²SCAN": 1.41, "PBEsol": 1.34}], "agreement": {"margin": 0.1, "all methods": {"on_each_member's_sign": {"agree": 3, "disagree": 0}, "on_each_pair's_order": {"agree": 2, "disagree": 0, "too_close_to_tell": 1}}, "r²SCAN against HSE06": {"on_each_member's_sign": {"agree": 3, "disagree": 0}, "on_each_pair's_order": {"agree": 2, "disagree": 0, "too_close_to_tell": 1}, "mean_difference": -0.04, "mean_absolute_difference_as_percent_of_the_mean_size": 2.5, "mean_absolute_difference_in_changes_between_members_as_percent_of_their_mean_size": 6.7}, "PBEsol against HSE06": {"on_each_member's_sign": {"agree": 3, "disagree": 0}, "on_each_pair's_order": {"agree": 2, "disagree": 0, "too_close_to_tell": 1}, "mean_difference": -0.113, "mean_absolute_difference_as_percent_of_the_mean_size": 7.0, "mean_absolute_difference_in_changes_between_members_as_percent_of_their_mean_size": 6.7}}}, {"quantity": "the change that the defect makes in an atom's N 1s binding energy, in eV, with the defect in charge +1", "methods_and_checks": ["XPS binding energies by ΔSCF in VASP 6.6.1, with plane waves to 420 eV and PAW potentials, in the screened hybrid HSE06, the meta-GGA r²SCAN and the GGA PBEsol, each self-consistent. A binding energy is the total energy with one core electron taken from one atom, less the ground state's, with the atoms held. The valence electrons relax about the hole. The hole is spherical and has no spin, and the other core electrons are frozen, so there are no multiplets, spin–orbit splittings, satellites or widths. The structures were relaxed beforehand in our DFT code's HSE06. The runs have the one k-point (¼, ¼, ¼). The electron leaves the cell, and the hole's periodic images are removed by this study's own solution of Komsa and Pasquarello's model, with the layers' calculated optical permittivities. That leaves a lone hole at its nearest interface, with the thick layer on each side going on for ever, and with any layer of under 8.5 Å between them as it is. No layer has free carriers. The defect has the lowest form that a search found near its site, from starts that were built by rule or proposed by learned potentials. It's named as it was built, and its bonds show what it became. Only a few of the added and near atoms have a hole. Most near ones were picked for a bond to an added atom or for the largest change of their potential in our DFT code, so they aren't typical. Each charge has the spin that a search for lower electronic states found in our DFT code, and keeps it with the hole. Of the charges that stayed at the defect, those given are up to three that HSE06 has lowest as the Fermi level crosses the gap of GaN, with the one at its top, and the neutral one of a bare O vacancy. None under −4 was tried, and those over +4 only for some impurities and added protons. The defect's own images are removed by that model too, with static permittivities, and its cell is lined up with the clean stack at the far atoms. Each binding energy is calculated as a difference from the same line in a gas, and put on an absolute scale by the measured N 1s at 405.56 eV in NH₃ (as given in Huang, J. Chem. Theory Comput., 20, 7990, 2024). A shift uses no measured value. The valence edge of GaN is its bulk's, at the layer's middle in the clean stack, in each functional's own bands, and a crystal's includes spin–orbit coupling. Its distance from this cell's last filled level is our DFT code's, with r²SCAN's for PBEsol. A measurement from the Fermi level is higher by that level's height over the edge. Against measurements, this study's HSE06 values (r²SCAN's at metals) were off on average by 0.32 eV (28.4%) in 55 shifts of atoms at interfaces or defects (with the right sign in 50 of the 51 of 0.3 eV or more), 0.33 eV (12.1%) in 16 shifts between layers (with the right sign in 16 of the 16 of 0.3 eV or more) and 0.42 eV (42% of a typical shift of 1 eV) in 38 lines counted from another element's or from a metal's Fermi level. Our marks are 25% with nine right signs in ten for each of the first two groups, and 0.5 eV for the third. By those, the first misses. Without GeO₂'s values, whose miss led us to change Ge's PAW file, the first group was 0.29 eV (26.6%) off, and the first misses. 49 more measured values have no calculated one. A measured peak's assignment to a bonding is itself often inferred, and some were measured on another shell, as Ga's and Ge's 3d. As a test of the frozen core, HSE06's shifts between gas molecules were set against all-electron ΔSCF in PySCF: N 1s was, on average over 5 shifts, 0.07 eV (2%) off. Each value is one atom's, in one small model, and atoms of one bonding differ by a few tenths of an eV in a glass. The core is frozen but for the hole."], "members": [{"member": "interstitial H, 0.1 Å into the amorphous SiO₂ from interface 2: N6, bonded to the added H, with bonds to three Ga and one H", "HSE06": 0.7, "r²SCAN": 0.74, "PBEsol": 0.65}, {"member": "interstitial H, 2.5 Å into the GaN from interface 2: N39, bonded to the added H, with bonds to three Ga and one H", "HSE06": 1.21, "r²SCAN": 1.2, "PBEsol": 1.05}, {"member": "interstitial H, 2.5 Å into the GaN from interface 2: N6, 3.0 Å from the defect's centre, with bonds to three Ga and one Si", "HSE06": 0.74, "r²SCAN": 0.72, "PBEsol": 0.68}, {"member": "interstitial H, 5.2 Å into the GaN from interface 2: N74, bonded to the added H, with bonds to three Ga and one H", "HSE06": 1.29, "r²SCAN": 1.29, "PBEsol": 1.13}], "agreement": {"margin": 0.1, "all methods": {"on_each_member's_sign": {"agree": 4, "disagree": 0}, "on_each_pair's_order": {"agree": 4, "disagree": 0, "too_close_to_tell": 2}}, "r²SCAN against HSE06": {"on_each_member's_sign": {"agree": 4, "disagree": 0}, "on_each_pair's_order": {"agree": 4, "disagree": 0, "too_close_to_tell": 2}, "mean_difference": 0.0025, "mean_absolute_difference_as_percent_of_the_mean_size": 1.8, "mean_absolute_difference_in_changes_between_members_as_percent_of_their_mean_size": 8.5}, "PBEsol against HSE06": {"on_each_member's_sign": {"agree": 4, "disagree": 0}, "on_each_pair's_order": {"agree": 4, "disagree": 0, "too_close_to_tell": 2}, "mean_difference": -0.107, "mean_absolute_difference_as_percent_of_the_mean_size": 10.9, "mean_absolute_difference_in_changes_between_members_as_percent_of_their_mean_size": 19.2}}}, {"quantity": "the change that the defect makes in an atom's N 1s binding energy, in eV, with the defect in charge −1", "methods_and_checks": ["XPS binding energies by ΔSCF in VASP 6.6.1, with plane waves to 420 eV and PAW potentials, in the screened hybrid HSE06, the meta-GGA r²SCAN and the GGA PBEsol, each self-consistent. A binding energy is the total energy with one core electron taken from one atom, less the ground state's, with the atoms held. The valence electrons relax about the hole. The hole is spherical and has no spin, and the other core electrons are frozen, so there are no multiplets, spin–orbit splittings, satellites or widths. The structures were relaxed beforehand in our DFT code's HSE06. The runs have the one k-point (¼, ¼, ¼). The electron leaves the cell, and the hole's periodic images are removed by this study's own solution of Komsa and Pasquarello's model, with the layers' calculated optical permittivities. That leaves a lone hole at its nearest interface, with the thick layer on each side going on for ever, and with any layer of under 8.5 Å between them as it is. No layer has free carriers. The defect has the lowest form that a search found near its site, from starts that were built by rule or proposed by learned potentials. It's named as it was built, and its bonds show what it became. Only a few of the added and near atoms have a hole. Most near ones were picked for a bond to an added atom or for the largest change of their potential in our DFT code, so they aren't typical. Each charge has the spin that a search for lower electronic states found in our DFT code, and keeps it with the hole. Of the charges that stayed at the defect, those given are up to three that HSE06 has lowest as the Fermi level crosses the gap of GaN, with the one at its top, and the neutral one of a bare O vacancy. None under −4 was tried, and those over +4 only for some impurities and added protons. The defect's own images are removed by that model too, with static permittivities, and its cell is lined up with the clean stack at the far atoms. Each binding energy is calculated as a difference from the same line in a gas, and put on an absolute scale by the measured N 1s at 405.56 eV in NH₃ (as given in Huang, J. Chem. Theory Comput., 20, 7990, 2024). A shift uses no measured value. The valence edge of GaN is its bulk's, at the layer's middle in the clean stack, in each functional's own bands, and a crystal's includes spin–orbit coupling. Its distance from this cell's last filled level is our DFT code's, with r²SCAN's for PBEsol. A measurement from the Fermi level is higher by that level's height over the edge. Against measurements, this study's HSE06 values (r²SCAN's at metals) were off on average by 0.32 eV (28.4%) in 55 shifts of atoms at interfaces or defects (with the right sign in 50 of the 51 of 0.3 eV or more), 0.33 eV (12.1%) in 16 shifts between layers (with the right sign in 16 of the 16 of 0.3 eV or more) and 0.42 eV (42% of a typical shift of 1 eV) in 38 lines counted from another element's or from a metal's Fermi level. Our marks are 25% with nine right signs in ten for each of the first two groups, and 0.5 eV for the third. By those, the first misses. Without GeO₂'s values, whose miss led us to change Ge's PAW file, the first group was 0.29 eV (26.6%) off, and the first misses. 49 more measured values have no calculated one. A measured peak's assignment to a bonding is itself often inferred, and some were measured on another shell, as Ga's and Ge's 3d. As a test of the frozen core, HSE06's shifts between gas molecules were set against all-electron ΔSCF in PySCF: N 1s was, on average over 5 shifts, 0.07 eV (2%) off. Each value is one atom's, in one small model, and atoms of one bonding differ by a few tenths of an eV in a glass. The core is frozen but for the hole."], "members": [{"member": "interstitial H, 2.0 Å into the GaN from interface 2: N39, 2.3 Å from the defect's centre, with bonds to four Ga", "HSE06": -0.81, "r²SCAN": -0.78, "PBEsol": -0.74}, {"member": "interstitial H, 2.0 Å into the GaN from interface 2: N6, 2.4 Å from the defect's centre, with bonds to three Ga and one Si", "HSE06": -1.04, "r²SCAN": -1.01, "PBEsol": -0.97}, {"member": "interstitial H, 4.6 Å into the GaN from interface 2: N74, 2.4 Å from the defect's centre, with bonds to four Ga", "HSE06": -0.58, "r²SCAN": -0.57, "PBEsol": -0.54}], "agreement": {"margin": 0.1, "all methods": {"on_each_member's_sign": {"agree": 3, "disagree": 0}, "on_each_pair's_order": {"agree": 3, "disagree": 0}}, "r²SCAN against HSE06": {"on_each_member's_sign": {"agree": 3, "disagree": 0}, "on_each_pair's_order": {"agree": 3, "disagree": 0}, "mean_difference": 0.0233, "mean_absolute_difference_as_percent_of_the_mean_size": 2.9, "mean_absolute_difference_in_changes_between_members_as_percent_of_their_mean_size": 4.3}, "PBEsol against HSE06": {"on_each_member's_sign": {"agree": 3, "disagree": 0}, "on_each_pair's_order": {"agree": 3, "disagree": 0}, "mean_difference": 0.06, "mean_absolute_difference_as_percent_of_the_mean_size": 7.4, "mean_absolute_difference_in_changes_between_members_as_percent_of_their_mean_size": 6.5}}}]}